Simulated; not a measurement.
{"title": "HBr splitting its H–Br bond, from starts over Al and O, on amorphous Al₂O₃ with 7.2 OH per nm²", "sort": "an etchant's dissociation", "process": "chemical etching, by neutral molecules or atoms in a vacuum, with no ions, light or solvent", "equation": "the surface + HBr(g) → Br (held as an anion, with a Bader charge of -0.7, near the surface but with no covalent bond to it) + H (on 1 OH)", "notation": "A star marks an atom that is bound to the rest of the solid, a dot a dangling bond, and (g) one molecule or atom in the gas.", "surface": "amorphous Al₂O₃ with 7.2 OH per nm².", "molecules": ["HBr, hydrogen bromide"], "series": [{"series": "A molecule parts over two of the surface's atoms (the proton's relay: none; the surface: amorphous Al₂O₃ with 7.2 OH per nm²; the atoms to which its halves are drawn: Al and O)", "what_changes": "the etchant", "here": "HBr"}, {"series": "A molecule parts over two of the surface's atoms (the etchant: HBr; the proton's relay: none; the atoms to which its halves are drawn: a cation and O)", "what_changes": "the surface and its site", "here": "amorphous Al₂O₃ with 7.2 OH per nm²; Al and O"}], "method": {"slab": "The slab was cut from a glass that the learned potential PET-MAD-S 1.6 quenched from the melt, and that r²SCAN+rVV10 relaxed to zero stress. Its lower part is held, and carries three split water molecules. That potential placed the water, and annealed the slab, and r²SCAN+rVV10 then chose among several forms. For this record DFT relaxed all but the 52 held atoms of the slab's 111 (Al₃₆H₁₄O₆₁), in a periodic cell of 10.36 by 10.70 Å at 90° (1.11 nm²) that is 25 Å high.", "dft": "Plane-wave PAW DFT, with a cutoff of 540 eV (around which the plane waves fade out), the Γ point alone, Gaussian smearing of 0.01 eV and a dipole correction. Each gas is one molecule in a box, at the same cutoff. Structures were converged on r²SCAN+rVV10's own forces, to 0.03 eV/Å unless a doubt says otherwise, by our optimiser, in which a learned potential only chooses the next point. Each energy is then a single point with a search for lower electronic states, magnetic ones included. The values in HSE06-D3(BJ), rev-vdW-DF2, RPBE and ωB97M-V are such single points on r²SCAN+rVV10's structures, and not those methods' own minima or saddles. RPBE has no dispersion term, so can put a state that dispersion binds, as it does a large adsorbed molecule, far too high.", "search": "Paths were searched with the potential PET-MAD (PET-MAD-S 1.6, learned from r²SCAN without spin), with D3(BJ) added. From 16 choices of reacting atoms it relaxed 169 poses with the bonds half made, tried to climb from 19 of them to saddles, and drove the bonds from 16 other starts, and found 19 paths, repeats included. The choices were of these sorts: over two bonded atoms; over two atoms that aren't bonded. 6 of the lowest paths were then tried in DFT. The record gives one that runs downhill from the gas if there is one, and otherwise the lowest, preferring those without side reactions. A lower path, or another reaction altogether, may exist. Any barrier between the gas and the path's start wasn't searched for in DFT. Beside those counts, a second search from 36 new starts, with another learned potential, offered DFT two further paths. The path that is given came from it.", "zero_point_terms": "They are harmonic, from the vibrations of 11 atoms at and around the reacting bonds, with all the others held.", "warnings": "The optimiser's points go through the program's interface for dynamics, which can warn of a trajectory's energy whenever the search jumps to an unrelated structure. A real change of electronic state at a given structure shows against its single point, and is then listed as a doubt."}, "known_errors": ["This sort of step hasn't been checked against measurements. Where 17 saddles from the same search were set against experiments, mostly for small molecules on silicon and metals, r²SCAN+rVV10's energy from the gas was off by 0.38 eV on average (70% of their mean size), and too low in 16.", "In a random 44 steps with a whole barrier, a harder search from another seed moved that by a mean 0.04 eV (3%), and lowered no highest saddle by over 0.05 eV, but in two it found only a barrier 0.3 or 0.5 eV (5 or 48%) higher. Of eight with a partial or stray path, it lowered one by 1.05 eV (75% of those barriers' mean). Of 11 with no barrier, it gave a saddle in one. ", "Energies are electronic ones, extrapolated to no smearing, with no zero-point, thermal or entropy terms and no spin–orbit coupling. They hold for this slab and coverage, and the slab's size wasn't varied for this case."], "doubts": ["This is one patch of 1.1 nm² of one glass, whose sites differ from each other and from other patches'."], "reacting_bonds": {"mechanism_searched": "The molecule's Br is drawn towards Al, but may end elsewhere. Its H is drawn towards O, but may end elsewhere.", "site_and_mechanism": "over two bonded atoms", "bonds_to_break": ["Br112–H113"], "pairs_that_the_search_drew_together": ["Al84–Br112", "O87–H113"]}, "outcome": "No barrier was found along this path. DFT followed it downhill to the reacted state. It starts 0.19 eV below the reactants apart, with the gas's nearest atom 2.6 Å from one of the surface's. The gas can also stay whole, as the adsorbed complex, and the barrier from that is unknown.", "values": [{"quantity": "barrier from the path's start to its end", "definition": "No saddle was found, in r²SCAN+rVV10. The other methods didn't test that.", "eV": {"r²SCAN+rVV10": 0.0}}, {"quantity": "adsorption energy", "definition": "The energy of the adsorbed complex less that of the reactants apart. It's negative where the gas binds, before it reacts. Only places near the reacting sites were searched.", "eV": {"r²SCAN+rVV10": -0.52, "HSE06-D3(BJ)": -0.54, "rev-vdW-DF2": -0.47, "RPBE": -0.02, "ωB97M-V": -0.44}, "agreement": "The slab's 4 methods with dispersion agree on the sign, and span 0.10 eV, or 19% of r²SCAN+rVV10's value.", "zero_point_term_to_add_eV": {"r²SCAN+rVV10": 0.05}}, {"quantity": "reaction energy", "definition": "The energy of the path's end less that of the reactants apart. It's negative where the step releases energy. The product is the minimum in which this path ends, and may not be the lowest.", "eV": {"r²SCAN+rVV10": -0.57, "HSE06-D3(BJ)": -0.59, "rev-vdW-DF2": -0.39, "RPBE": 0.11, "ωB97M-V": -0.46}, "agreement": "The slab's 4 methods with dispersion agree on the sign, and span 0.20 eV, or 35% of r²SCAN+rVV10's value. RPBE, without dispersion, has the opposite sign to r²SCAN+rVV10.", "zero_point_term_to_add_eV": {"r²SCAN+rVV10": 0.15}}, {"quantity": "reaction energy to the lowest product found", "definition": "The energy of the same bond's splitting, to the lowest product of a separate search over sites and conformers, which a learned potential proposed and DFT relaxed. No path to that product was calculated. This case's series take this value. Its route or site: over two bonded atoms. In it Al89 is bonded to O71, O81, O78, O90 and Br112; O90 is bonded to H113, Al75, Al89 and Al54; Br112 is bonded to Al89; H113 is bonded to O90.", "eV": {"r²SCAN+rVV10": -1.12, "HSE06-D3(BJ)": -1.13, "rev-vdW-DF2": -1.02, "RPBE": -0.66, "ωB97M-V": -1.12}, "agreement": "The slab's 4 methods with dispersion agree on the sign, and span 0.11 eV, or 10% of r²SCAN+rVV10's value. RPBE, without dispersion, has the same sign as r²SCAN+rVV10."}], "states": {"about": "All of these are r²SCAN+rVV10's, unless a key names another method. An atom's number is its place in the cell, and a bonded neighbour is any atom within about 1.3 times the sum of the covalent radii, which at a saddle can be a mere contact. Energies count from the surface before the step, with any arriving gas far away. Stiff vibrations are the harmonic ones above 1300 cm⁻¹, of the atoms around the reacting bonds alone. A slab's gap and edges are those of the whole thin slab at its k-points, surface states and underside included, so they aren't the material's own. Where a molecule has no bound empty level, its LUMO is a state of its box. The dipole is the whole cell's, and is positive where its positive end is on top.", "in_order": [{"state": "the surface before the step", "is": "a minimum", "stiff_vibrations_per_cm": [3880, 3900], "bonded_neighbours_Å": {"Al84": "O103 1.74, O77 1.76, O87 1.79, O100 1.83", "O87": "Al84 1.79, Al72 1.80, Al83 1.80"}, "bader_charges_e": {"Al84": 2.58, "O87": -1.73}, "gap_eV": {"r²SCAN+rVV10": 4.59, "HSE06-D3(BJ)": 5.68}, "band_edges_from_the_vacuum_eV": {"r²SCAN+rVV10": {"highest_filled": -6.72, "lowest_empty": -2.14}, "HSE06-D3(BJ)": {"highest_filled": -7.6, "lowest_empty": -1.92}}, "dipole_e_Å": -0.24}, {"state": "the arriving gas", "is": "a molecule of HBr", "lengths_Å": {"Br112–H113": 1.42}, "stiff_vibrations_per_cm": [2637], "bonded_neighbours_Å": {"Br112": "H113 1.42", "H113": "Br112 1.42"}, "bader_charges_e": {"Br112": -0.13, "H113": 0.13}, "homo_lumo_gap_eV": {"r²SCAN+rVV10": 6.8, "HSE06-D3(BJ)": 7.31}}, {"state": "the adsorbed complex", "is": "a minimum off the path, the lowest that was found with the gas whole, which may lie at another site", "energy_eV": -0.52, "lengths_Å": {"Br112–H113": 1.48, "H113–O71": 1.69, "H113–Al88": 2.81}, "stiff_vibrations_per_cm": [1979, 3872, 3893], "bonded_neighbours_Å": {"O71": "H102 0.99, Al89 1.89, Al88 1.91", "Al88": "O61 1.79, O82 1.85, O71 1.91, O50 1.93, O56 1.97, O70 1.99", "Br112": "H113 1.48", "H113": "Br112 1.48"}, "bader_charges_e": {"O71": -1.48, "Al88": 2.6, "Br112": -0.33, "H113": 0.29, "sum over the atoms from the gas": -0.04}, "gap_eV": {"r²SCAN+rVV10": 4.43, "HSE06-D3(BJ)": 5.54}, "dipole_e_Å": -0.48}, {"state": "the path's start", "is": "no minimum, but the point from which DFT's free relaxation began, as the potential's search placed it", "energy_eV": -0.19, "lengths_Å": {"Br112–H113": 1.42, "Al84–Br112": 4.67, "O87–H113": 4.09}}, {"state": "the path's end", "is": "a minimum", "energy_eV": -0.57, "lengths_Å": {"Br112–H113": 1.92, "Al84–Br112": 3.52, "O87–H113": 2.82}, "stiff_vibrations_per_cm": [1528, 1994, 3710, 3714], "bonded_neighbours_Å": {"Al84": "O77 1.73, O87 1.77, O100 1.80, O103 1.85", "O87": "Al84 1.77, Al83 1.78, Al72 1.80", "Br112": "none", "H113": "O103 1.08"}, "bader_charges_e": {"Al84": 2.58, "O87": -1.74, "Br112": -0.7, "H113": 0.58, "sum over the atoms from the gas": -0.13}, "gap_eV": {"r²SCAN+rVV10": 4.02, "HSE06-D3(BJ)": 4.77}, "dipole_e_Å": -0.64, "other_bonds_since_the_reactants": "O103–H113 formed, and O74–Al83 parted"}]}, "structures": {"about": "Positions in Å of the reacting groups and the atoms that hold them, with the vacuum along +z. The minima and saddles are r²SCAN+rVV10's. The slab is periodic in its plane, so two bonded atoms may be printed a cell apart.", "the path's start": "Al72 7.06 8.51 13.87; O77 9.31 11.61 14.94; Al83 5.25 10.93 14.06; Al84 8.01 10.67 15.68; O87 6.60 9.99 14.80; O100 7.50 12.29 16.35; O103 8.38 9.47 16.88; Br112 5.74 10.06 19.72; H113 6.77 9.57 18.86", "the path's end": "Al72 7.03 8.46 13.83; O77 9.34 11.59 14.89; Al83 5.06 10.84 14.21; Al84 7.90 10.77 15.39; O87 6.50 9.93 14.71; O100 7.37 12.37 16.03; O103 8.19 9.77 16.92; Br112 5.47 10.40 17.92; H113 7.25 9.87 17.42"}, "run_times": ["search for the step's paths with the learned potential PET-MAD and D3(BJ) (113 atoms): 2,551 s on 16 vCPUs (AMD EPYC).", "starts for a second search with the learned potential PET-MAD and D3(BJ) (113 atoms): 270 s on 8 vCPUs (Intel Xeon).", "searches for saddles and their ends with a learned potential, and not DFT (113 atoms): 28 s on one shared H100.", "single points on a second search's paths with the learned potential PET-MAD and D3(BJ) (113 atoms): 135 s on 4 vCPUs (AMD EPYC).", "r²SCAN+rVV10 relaxation, with the learned potential PET-MAD choosing the steps, 7 runs (111 to 113 atoms): 35 to 173 s each on 16 vCPUs (AMD EPYC, Intel Xeon).", "r²SCAN+rVV10 single point, with a search for lower electronic states, 9 runs (111 to 113 atoms): 35 to 130 s each on 16 vCPUs (AMD EPYC, AMD EPYC 9755, Intel Xeon).", "r²SCAN+rVV10 relaxation of a molecule in the DFT code, with the learned potential PET-MAD choosing the steps (2 atoms): 13 s on 8 vCPUs (AMD EPYC).", "r²SCAN+rVV10 single point of a molecule in the DFT code, with a search for lower electronic states (2 atoms): 16 s on 8 vCPUs (AMD EPYC).", "r²SCAN+rVV10 search for saddles and their ends in the DFT code, with the learned potential PET-MAD choosing the steps (113 atoms): 3,173 s on 16 vCPUs (AMD EPYC 9755).", "search for the lowest product with the learned potential PET-MAD and D3(BJ) (113 atoms): 688 s on 16 vCPUs (Intel Xeon).", "rev-vdW-DF2 single point, with a search for lower electronic states, 2 runs (111 to 113 atoms): 47 to 135 s each on 16 vCPUs (Intel Xeon).", "RPBE single point, with a search for lower electronic states, 2 runs (111 to 113 atoms): 15 to 26 s each on 16 vCPUs (AMD EPYC).", "HSE06-D3(BJ) single point, with a search for lower electronic states (113 atoms): 347 s on 16 vCPUs (Intel Xeon).", "ωB97M-V single point, with a search for lower electronic states (113 atoms): 1,382 s on 16 vCPUs (Intel Xeon).", "rev-vdW-DF2 single point of a molecule in the DFT code, with a search for lower electronic states (2 atoms): 11 s on 8 vCPUs (AMD EPYC).", "RPBE single point of a molecule in the DFT code, with a search for lower electronic states (2 atoms): 6 s on 8 vCPUs (AMD EPYC).", "HSE06-D3(BJ) single point of a molecule in the DFT code, with a search for lower electronic states (2 atoms): 13 s on 8 vCPUs (AMD EPYC).", "ωB97M-V single point of a molecule in the DFT code, with a search for lower electronic states (2 atoms): 33 s on 8 vCPUs (AMD EPYC).", "HSE06-D3(BJ) single point, with a search for lower electronic states (111 atoms): 11 s on one H200.", "ωB97M-V single point, with a search for lower electronic states (111 atoms): 21 s on one H200.", "rev-vdW-DF2 single points on 2 structures in the DFT code, with a search for lower electronic states (113 atoms): 142 s on 16 vCPUs (AMD EPYC 9755).", "RPBE single points on 2 structures in the DFT code, with a search for lower electronic states (113 atoms): 126 s on 16 vCPUs (Intel Xeon).", "HSE06-D3(BJ) single points on 2 structures in the DFT code, with a search for lower electronic states (113 atoms): 658 s on 16 vCPUs (Intel Xeon).", "ωB97M-V single points on 2 structures in the DFT code, with a search for lower electronic states (113 atoms): 1,294 s on 16 vCPUs (Intel Xeon).", "r²SCAN+rVV10 force constants by finite differences in the DFT code, 3 runs (111 to 113 atoms): 409 to 447 s each on 16 vCPUs (AMD EPYC, Intel Xeon).", "r²SCAN+rVV10 force constants by finite differences in the DFT code (2 atoms): 20 s on 8 vCPUs (AMD EPYC)."]}